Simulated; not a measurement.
{"formula": "K2Sr2PuO6", "space_group": "C2/m", "property": "relaxed structure and formation energy", "method": {"name": "r²SCAN", "program": "dft", "known_error": "On compounds of Pa to Cm in our tests, with or without rVV10, it missed over 50 measured formation enthalpies by 0.07 to 0.08 eV per atom and 147 volumes by 2.2% on average."}, "notes": ["A learned potential took the relaxation's first steps, and DFT finished it. No distortion of lower symmetry was looked for, except any that an order of spins or orbitals brings, so the crystal may be unstable against one.", "The values with spin–orbit coupling rest on a further run, with no atom moved and the spins started along c. All the others leave it out. With Pa to Cm we haven't tested the coupling's effect on the formation energy against measurement, and it can differ much between functionals and between programs.", "The hull is built from a list of measured and predicted phases of these elements, in the same method. Most of those were relaxed by a learned potential and then loosely by DFT, which in a few left the potential's cell as it was.", "In our tests the cohesive energies of Th to Cm missed by up to 1 eV per atom.", "The density takes Pu's mass number as 244.", "A label such as O1 counts that element's sites, in the structure's order.", "The formation energy is relative to bcc K, fcc Sr (ferromagnetic in r²SCAN, unlike the real metal; the moments lower that metal by about 8 meV per Sr atom), distorted δ-Pu (not its usual form, antiferromagnetic in r²SCAN, unlike the real metal) and O₂ molecules.", "Our list of phases has no other structure of this formula, so none was compared.", "A partly filled 5f shell has several states in r²SCAN, and a calculation can end in one that is up to 0.1 eV per atom above the lowest, with another gap and another ranking of the magnetic orders.", "The moments on plutonium are the spins alone, without the orbital moment, which opposes the spin and is usually as large or larger. The real moments on plutonium, and their order, may be quite different, or they may vanish.", "Plutonium has no stable isotope, so this crystal is radioactive.", "r²SCAN can choose the wrong magnetic order, or give one to a crystal that really has none."], "caution": "Some of these results are doubtful; see the notes after them.", "values": {"formation_energy_eV_per_atom": -2.633, "energy_above_hull_meV_per_atom": 47, "cohesive_energy_eV_per_atom": 4.96, "band_gap_eV": 0.84, "gap_is_direct": false, "least_direct_gap_eV": 0.93, "density_g_per_cm3": 4.73, "volume_Å3_per_atom": 18.93, "magnetic_order": "ferromagnetic", "kind_of_order_is_decided_in_this_method": false, "net_moment_μB_per_formula_unit": 2.0, "formation_energy_with_spin_orbit_eV_per_atom": -2.68, "band_gap_with_spin_orbit_eV": 0.82, "dimensions_of_bonding": 3, "is_polar": false, "nearest_neighbours_Å": {"Pu–O": 2.05, "Sr–O": 2.48, "K–O": 2.75}, "neighbours": {"K": "6 O (4 at 2.75 and 2 at 3.09 Å)", "Sr": "6 O (2 at 2.48, 2 at 2.53 and 2 at 2.54 Å)", "Pu": "6 O (2 at 2.05 and 4 at 2.10 Å) [PuO₆ octahedron, angles 85 to 95°]", "O1": "1 Pu at 2.05 Å, 2 Sr at 2.53 Å and 2 K at 2.75 Å", "O2": "1 Pu at 2.10 Å, 2 Sr at 2.48 and 2.54 Å and 2 K at 2.75 and 3.09 Å"}, "shortest_distances_of_other_pairs_Å": {"Sr–Sr": 3.46, "K–K": 3.56, "Sr–Pu": 3.57, "K–Pu": 3.72, "K–Sr": 3.73}, "lowest_mixture_of_other_formulas": [{"formula": "Sr3PuO6", "space_group": "R-3", "share_of_atoms": 0.455, "formation_energy_eV_per_atom": -3.073, "structure_is_from": "Alexandria"}, {"formula": "K5PuO6", "space_group": "C2/m", "share_of_atoms": 0.273, "formation_energy_eV_per_atom": -2.114, "structure_is_from": "Alexandria"}, {"formula": "K3Sr2PuO6", "space_group": "C2/m", "share_of_atoms": 0.273, "formation_energy_eV_per_atom": -2.594, "structure_is_from": "Alexandria"}], "energy_above_that_mixture_meV_per_atom": 47}, "structure": {"cell": {"a": 6.307, "b": 10.589, "c": 6.54, "beta": 107.57}, "sites": [["K", "4g", 0, 0.1679, 0], ["Sr", "4h", 0, 0.3368, 0.5], ["Pu", "2c", 0, 0, 0.5], ["O", "4i", 0.2131, 0, 0.3169], ["O", "8j", 0.1964, 0.1458, 0.6795]], "relaxed_in": "r²SCAN", "before_relaxation": {"source": "a calculated one from the Alexandria database", "space_group": "C2/m", "cell": {"a": 6.344, "b": 10.688, "c": 6.638, "beta": 107.1}, "sites": [["K", "4g", 0, 0.1644, 0], ["Sr", "4h", 0, 0.3368, 0.5], ["Pu", "2c", 0, 0, 0.5], ["O", "4i", 0.2154, 0, 0.3171], ["O", "8j", 0.1927, 0.1455, 0.6776]]}}, "notes_on_the_results": {"notes": ["Through its 6 O, Sr shares edges with 3 Sr and 3 Pu. Through its 6 O, Pu shares edges with 6 Sr. That count leaves out K.", "The magnetic order is undecided, since the lowest states are too close to rank with confidence.", "The band gap is indirect, from a point near k = (0.51, 0, −0.43) to Γ. Both edges of the gap belong to the majority spin. The least direct gap within one spin lies at the zone-boundary point k = (0, 0, 0.5). r²SCAN puts the filled 5f levels of plutonium too high and the empty ones too low, so the real gap may be much wider than r²SCAN's, as it was by 1.5 to 2 eV in our tests of three dioxides. Here k is in the reciprocal axes of the conventional cell."]}, "run_times": {"relaxation_and_ground_state": ["The learned potential PET-OMat, first guess at the structure, which DFT may not use (11 atoms): 10 s on 4 vCPUs (AMD EPYC).", "r²SCAN single point, 4 runs (11 atoms): from 11 s (63 k-points, light settings) to 58 s (4×4×4 k-mesh, spin-polarised, light settings) on 4 vCPUs, summing to 2.1 min.", "r²SCAN single point, 14 runs (spin-polarised): from 16 s (11 atoms, 45 k-points) to 2.4 min (22 atoms, 96 k-points) on 16 vCPUs, summing to 13 min.", "r²SCAN relaxation (11 atoms, 100 k-points, spin-polarised, 9 steps): 2.2 min on 16 vCPUs (Intel Xeon).", "r²SCAN single point with band energies, 2 runs (11 atoms, 192 k-points, spin-polarised): 30 s (bands at 43 k-points) and 68 s (bands at 195 k-points) on 16 vCPUs.", "r²SCAN single point with band energies (11 atoms, 63 k-points, bands at 15 k-points, spin-polarised): 66 s on 4 vCPUs (Intel Xeon).", "r²SCAN+SOC single point with band energies (11 atoms, 63 k-points, bands at 15 k-points): 41 s on 16 vCPUs (AMD EPYC).", "Together these used 5.0 vCPU-hours."]}}